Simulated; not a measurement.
{"formula": "Lu4Hf3O12", "space_group": "P-1", "property": "point defect", "of": {"defect": "Eu on Lu's site", "site": ["Lu", "2i", 0.3882, 0.6986, 0.8662]}, "method": {"name": "r²SCAN supercell at one k-point, searched from several starting structures in PBEsol, corrected for its size, and set against HSE06's band edges", "program": "VASP 6.6.1, with our DFT code for the band edges and the permittivity, and pydefect 0.10.1 for the correction", "known_error": "Levels of a 4f shell weren't checked against measurement, but in r²SCAN Eu's lay 1.1 and 2.9 eV nearer the valence band, in two crystals, than an empirical model of spectra puts them; formation energies were 0.5 eV off for Schottky and Frenkel pairs, nearly all in halides, and a like calculation of neutral oxygen vacancies was 0.8 eV off."}, "notes": ["The band edges are HSE06's, by our DFT code, 6.2 eV apart. Aligned by the mean electrostatic potential, HSE06's valence-band top lies 0.82 eV below r²SCAN's, and its conduction-band bottom 0.32 eV above r²SCAN's, whose gap is 5.06 eV with the supercell's settings. These values leave out spin–orbit coupling, which narrows the ground state's gap by 0.15 eV. Unless it is said below, a deep level stays put while those edges move, so its depth changes by that edge's shift.", "Each charge's spin was set by Hund's rule. An electron that might trap itself beside it wasn't sought. Only the nearest neighbours are listed, so longer bonds may be left out.", "The remaining notes are on the crystal's structure and ground state.", "The gap in r²SCAN is typically 20 to 30% too narrow, by our tests.", "With spin–orbit coupling a gap in r²SCAN is usually too narrow, so it needn't be nearer the real one than the gap without."], "caution": "Some of these results are doubtful; see the notes after them.", "values": {"stable_charges": null, "transition_levels": null, "formation_energy_with_fermi_level_at_valence_band_top_eV": null, "formation_energy_with_fermi_level_in_mid_gap_eV": null}, "structure": {"cell": {"a": 6.237, "b": 6.259, "c": 6.438, "alpha": 99.86, "beta": 98.75, "gamma": 99.48}, "sites": [["Lu", "2i", 0.3063, 0.1349, 0.6112], ["Lu", "2i", 0.3882, 0.6986, 0.8662], ["Hf", "1a", 0, 0, 0], ["Hf", "2i", 0.1509, 0.6039, 0.3291], ["O", "2i", 0.0284, 0.6771, 0.8864], ["O", "2i", 0.0822, 0.9185, 0.3075], ["O", "2i", 0.1721, 0.4267, 0.5736], ["O", "2i", 0.3157, 0.0699, 0.941], ["O", "2i", 0.4142, 0.5812, 0.1787], ["O", "2i", 0.4149, 0.8116, 0.5681]], "relaxed_in": "r²SCAN", "starting_structure": "a guess, made by putting other elements into another crystal's structure, and relaxing or resizing it with learned potentials"}, "ground_state": {"method": "r²SCAN", "program": "our DFT code", "energy_above_hull_meV_per_atom": 0, "magnetic_order": "none"}, "notes_on_the_results": {"notes": ["Charges from +2 to −4 were calculated, in a supercell of 76 atoms whose images lie 9.5 Å apart. There, at one mean-value k-point, away from Γ, VASP relaxed 27 defect structures with PBEsol, and then, with r²SCAN, the best at each charge that the defect held. A relaxation stops, often at its first step in the second functional, once it is predicted to gain under 4 meV more in the first or 8 meV in the second, and that gain is counted. One that runs out of steps may have up to 50 meV left. The size correction (after Kumagai and Oba) uses a static permittivity of 16.2 to 19.9 by axis. Of two sites it is on the one that is lowest at a charge of 0, by 0.00 eV in PBEsol. Its other charges were started only there, and on another site its levels may differ.", "The defect's levels aren't settled, since r²SCAN puts Lu's 4f levels so high that they make much of the valence-band top, and would take a hole that belongs elsewhere.", "What follows is what came out all the same, and none of it is settled. As the Fermi level rises through the gap, the defect's charge goes from +1 to 0, then −1, then −3, then −4. (+1/0) lies 1.00 eV above the valence-band top and 5.20 eV below the conduction-band bottom. (0/−1) lies 4.07 eV above the valence-band top and 2.13 eV below the conduction-band bottom. (−1/−3) lies 5.67 eV above the valence-band top and 0.53 eV below the conduction-band bottom. It takes more than one electron at once (negative U), and there the charge −2 lies 0.20 eV higher. (−3/−4) lies 5.92 eV above the valence-band top and 0.28 eV below the conduction-band bottom.", "At a charge of 0, with six unpaired electrons and 97% of the atoms' spin on one Eu, it has 7 O at 2.23 to 2.47 Å, where Lu had 7 O at 2.18 to 2.42 Å. At a charge of −1, with seven unpaired electrons and 97% of the atoms' spin on one Eu, it has 7 O at 2.32 to 2.56 Å, where Lu had 7 O at 2.18 to 2.42 Å. At a charge of +1, with five unpaired electrons and 86% of the atoms' spin on one Eu, it has 7 O at 2.18 to 2.47 Å, where Lu had 7 O at 2.18 to 2.42 Å. At a charge of −3, with seven unpaired electrons and 96% of the atoms' spin on one Eu, it has 7 O at 2.31 to 2.61 Å, where Lu had 7 O at 2.18 to 2.42 Å. At a charge of −4, with eight unpaired electrons and 90% of the atoms' spin on one Eu, it has 7 O at 2.34 to 2.63 Å, where Lu had 7 O at 2.18 to 2.42 Å.", "Formation energy, not settled: 0.10 eV with the Fermi level in mid-gap (−0.91 eV at the valence-band top and −3.38 eV at the conduction-band bottom), under the conditions of growth that favour the defect most, with chemical potentials, counted from the elements at 0 K, of −6.37 eV for Eu and −8.00 eV for Lu, in equilibrium with solid Lu₂O₃ from the Materials Project and solid Eu₂Hf₂O₇ from the Materials Project. Where the energy is below zero, the defect would form until it had moved the Fermi level.", "At a charge of −1 the defect can capture a hole from the valence-band top, which frees 4.07 eV. Its luminescence isn't settled, since its levels aren't, so these numbers are only for information. The atoms then move, by 1.7 amu^½ Å in mass-weighted distance, and give 0.85 eV to phonons, so the emission peaks at 3.22 eV. Of that relaxation, 0.35 eV is the correction for the cell's size, mostly for the ions' polarisation beyond it. The motion and its forces are only those within the cell. By the forces that set off that motion, the phonons' mean energy is 64 meV, and so the Huang–Rhys factor is 13. That makes the band 0.55 eV wide at half its height in the cold, and 0.60 eV at 300 K. The two states' parabolas cross 3.0 eV up, which is the classical barrier to capture without light. Any error in HSE06's gap passes into these energies.", "Where Eu has a partly filled d or f shell, its levels are less sure, since r²SCAN misplaces such a shell. Spin–orbit coupling is left out, though it is strong in the f shell of Eu. That near the conduction-band bottom, and at so high a charge, (−3/−4) may not lie in the gap at all, given the error of the correction for the cell's size."]}, "run_times": {"this_property": ["Our DFT code, r²SCAN single point (19 atoms, 48 k-points): 23 s on 4 vCPUs (AMD EPYC).", "Our DFT code, HSE06 single point with band energies (19 atoms, 3×3×3 k-mesh, bands at 6 k-points): 2.7 min on 16 vCPUs (AMD EPYC).", "Our DFT code, r²SCAN single point with band energies (19 atoms, 100 k-points, bands at 4 k-points): 15 s on 16 vCPUs (AMD EPYC).", "Our DFT code, r²SCAN DFPT Γ-point phonons, permittivity and Born charges with their ground state (19 atoms, 48 k-points, further k-points of its own for the field's response): 81 s on 16 vCPUs (AMD EPYC).", "pydefect, finite-size charge corrections, 29 runs: 2 to 5 s each on 4 vCPUs, summing to 74 s.", "Its runs, timed or not, include those on the perfect crystal, and any on an element, but not those behind its hull of competing phases."]}}